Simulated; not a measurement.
{"formula": "Fe2VGa", "space_group": "P4/mmm", "property": "plasma frequency and Fermi velocity", "method": {"name": "r²SCAN", "program": "The DFT code and BoltzTraP2 26.3.1", "known_error": "In our tests on 28 metals, its plasma frequencies missed the measured ones by 13% in the median and were mostly too high, most of all in the magnets Fe and FeSn, at 1.7 and 2.6 times the measured."}, "notes": ["BoltzTraP2 interpolated the bands from 866 irreducible k-points. The sums over the Fermi surface are at 300 K, without spin–orbit coupling, averaged over magnetic domains. The plasma frequency is Drude's, unscreened. All electrons are taken to have one mean free path λ, which isn't calculated. Correlations that make electrons heavier are left out.", "These are the figures of the magnetic order that is given, and can change much with that order.", "The remaining notes are on the crystal's structure and ground state.", "r²SCAN puts the magnetic metals Cr, Fe and Co too low in energy beside many of their compounds, so one that has been made can seem unstable, most of all where that element is among its competing phases.", "r²SCAN can give a metal moments that are too large, or that the real one lacks, and can choose the wrong order."], "caution": "The crystal's structure or ground state is in some doubt; see the notes after the results.", "structure": {"cell": {"a": 2.927, "c": 5.628}, "sites": [["Fe", "2g", 0, 0, 0.2438], ["V", "1c", 0.5, 0.5, 0], ["Ga", "1d", 0.5, 0.5, 0.5]], "relaxed_in": "r²SCAN", "starting_structure": "a calculated one from the Open Quantum Materials Database"}, "values": {"plasma_frequency_eV": 1.87, "rms_fermi_velocity_1e5_m_per_s": 1.96, "resistivity_times_mean_free_path_1e-16_ohm_m2": 37.3, "lowest_plasma_frequency_eV": 1.21, "highest_plasma_frequency_eV": 2.13, "resistivity_times_mean_free_path_along_best_axis_1e-16_ohm_m2": 30.4, "resistivity_times_mean_free_path_along_worst_axis_1e-16_ohm_m2": 68.1}, "ground_state": {"method": "r²SCAN", "program": "dft", "energy_above_hull_meV_per_atom": 88, "magnetic_order": "antiferromagnetic"}, "notes_on_the_results": {"notes": ["The plasma frequency is 2.13 eV in the ab plane and 1.21 along c, with a root mean square of 1.87. On their own k-mesh, these sums have 0.42 states per eV and atom at the Fermi level.", "The resistivity times λ is 30.4 × 10⁻¹⁶ Ω m² in the ab plane and 68.1 along c, with a harmonic mean of 37.3.", "The remaining notes are on the crystal's structure and ground state.", "Another structure of this formula, one from the Materials Project in space group Fm-3m, lies 70 meV per atom below the crystal.", "In its magnetic order, a distortion strains the crystal by up to 1.9%, which is averaged out in the structure that is given."]}, "run_times": {"this_property": ["r²SCAN single point with band energies, 6 runs (8 atoms, 864 k-points, spin-polarised): from 24 s to 40 s (both of those: bands at 433 k-points) on 16 vCPUs (Intel Xeon), summing to 2.9 min.", "BoltzTraP2, band interpolation and Boltzmann transport, 3 runs (8 atoms, 12 bands): from 6 s (335 irreducible k-points) to 8 s (866 irreducible k-points) on 4 vCPUs (Intel Xeon), summing to 22 s.", "Together these used 48 vCPU-minutes."]}}